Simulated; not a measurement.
{"formula": "KLiPbS2", "space_group": "C2/m", "property": "refractive index and optical absorption", "method": {"name": "r²SCAN+rVV10 by independent particles, moved to HSE06's gap, without excitons, local fields, phonons or spin–orbit coupling", "program": "dft", "known_error": "In our tests on 54 crystals with direct gaps over 1.2 eV, it missed the refractive index measured below the gap by 3% on average, while Abbe numbers were about a quarter too high, and absorption near the edge was often only half the measured."}, "notes": ["Local fields would lower the index and the absorption most for light polarised perpendicular to its layers. In our tests on four layered semiconductors, that index less the one within the layers was 0.2 to 0.6 too high, so a large birefringence may be half the real one, and a small one many times too small or of the wrong sign. If p, d or f levels of Pb form a band edge, spin–orbit coupling mixes them, which can shrink the spread between polarisations.", "The onsets share the error of HSE06's gap. In our tests on 150 semiconductors to which it gave 1 to 4 eV, HSE06 missed the measured gap by 0.3 eV on average, and was up to about 1 eV too narrow in ionic ones.", "Coordinates of k are in the reciprocal axes of the conventional cell.", "The remaining notes are on the crystal's structure and ground state.", "The gap in r²SCAN+rVV10 is typically 20 to 30% too narrow, by our tests.", "With spin–orbit coupling a gap in r²SCAN+rVV10 is usually too narrow, so it needn't be nearer the real one than the gap without."], "caution": "Some of these results are doubtful; see the notes after them.", "structure": {"cell": {"a": 14.752, "b": 4.152, "c": 8.552, "beta": 96.7}, "sites": [["K", "4i", 0.189, 0, 0.3005], ["Li", "4i", 0.1928, 0, 0.923], ["Pb", "4i", 0.4593, 0, 0.2563], ["S", "4i", 0.1415, 0, 0.6429], ["S", "4i", 0.3608, 0, 0.9778]], "relaxed_in": "r²SCAN+rVV10", "starting_structure": "a calculated one from the Alexandria database"}, "values": {"refractive_index_at_long_wavelengths": 2.25, "electronic_permittivity": 5.06, "refractive_index_at_589_nm": 2.41, "refractive_index_at_589_nm_by_polarisation": {"at 39° from a": 2.37, "along b": 2.41, "at 32° from c": 2.44}, "birefringence_at_long_wavelengths": 0.047, "birefringence_at_589_nm": 0.071, "abbe_number": null, "onset_of_direct_absorption_at_1_per_μm_eV": 2.67, "onset_above_band_gap_eV": 0.16, "onset_of_direct_absorption_at_10_per_μm_eV": 3.4, "direct_absorption_at_589_nm_per_μm": 0, "efficiency_of_an_ideal_solar_cell_0.5_μm_thick_by_direct_absorption_percent": 8.6}, "ground_state": {"method": "r²SCAN+rVV10", "program": "dft", "energy_above_hull_meV_per_atom": 41, "magnetic_order": "none"}, "notes_on_the_results": {"notes": ["Every transition is moved up by 0.41 eV, which makes the least direct gap 2.57 eV, as in HSE06. The band gap in HSE06 is 2.52 eV, and without phonons nothing is absorbed between the two.", "The transition across r²SCAN+rVV10's least direct gap, at the zone-boundary point k = (1, 0, 0), is allowed: its Kane energy 2|p|²/m is 1.17 eV, as a mean over polarisations.", "Some polarisation reaches 1 per μm at 2.58 eV, and at 3.02 eV all of them do, a spread of 0.44 eV. The first polarisation lies along a and the last at 19° from c, 78° apart.", "Up to 10 eV, the mean ε₂, smoothed by 0.1 eV, has peaks of 11 at 5.2 eV and 4.3 at 8.1 eV.", "The mean index rises by 0.1658 from 656 to 486 nm, for an Abbe number of 8.5, which doesn't count, since the crystal absorbs at or near those wavelengths.", "Sunlight (AM1.5G) offers 6.0 mA/cm² above the band gap of 2.52 eV, of which a film 500 nm thick on a mirror, with no reflection at its front, absorbs 4.2 by direct transitions. With only the radiative loss of a perfect absorber with that gap, a film's efficiency would be 8.6%.", "Spin–orbit coupling, which is left out, narrows the least direct gap by 0.14 eV, and may move the onsets by as much."]}, "run_times": {"this_property": ["HSE06 single point with band energies (10 atoms, 48 k-points, bands at 3 k-points): 14 s on 16 vCPUs (AMD EPYC).", "r²SCAN+rVV10 single point with independent-particle optics (10 atoms, 80 k-points, 40-point k-mesh for the optics, 86 bands, k·p interpolation between the k-points): 45 s on 4 vCPUs (Intel Xeon).", "r²SCAN+rVV10 single point with independent-particle optics (10 atoms, 80 k-points, 1 k-point for the optics, 19 empty bands): 23 s on 4 vCPUs (Intel Xeon).", "Together these used 8.3 vCPU-minutes."]}}